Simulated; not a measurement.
{"formula": "BaCaTi2O6", "space_group": "Amm2", "property": "large polarons", "method": {"name": "r²SCAN, by Fröhlich's model and Feynman's solution of it, from the band masses, the Born charges and the vibrations at Γ", "program": "dft", "known_error": "In our tests on six simple semiconductors and halides, the electrons' coupling lay within 20% of the value that follows from measurements in five (listed by Devreese, arXiv:cond-mat/0004497) and was half of it in CuCl (whose measured phonon we took from memory), and holes, edges of d or f bands and compounds of Pb, Bi or Po weren't tested."}, "notes": ["Masses are in electron masses, at the polar phonons' energy from each band edge, and α is the Fröhlich coupling. The model leaves out short-range forces, which can trap a carrier whatever its α.", "Here k is in the reciprocal vectors of the cell that is given.", "The remaining notes are on the crystal's structure and ground state.", "The gap in r²SCAN is typically 20 to 30% too narrow, by our tests."], "caution": "Some of these results are doubtful; see the notes after them.", "structure": {"cell": {"a": 3.828, "b": 7.652, "c": 8.689}, "sites": [["Ba", "2a", 0, 0, 0], ["Ca", "2a", 0, 0, 0.4378], ["Ti", "4e", 0.5, 0.2386, 0.7302], ["O", "2b", 0.5, 0, 0.2481], ["O", "2b", 0.5, 0, 0.7929], ["O", "4d", 0, 0.2444, 0.271], ["O", "4e", 0.5, 0.213, 0.5264]], "relaxed_in": "r²SCAN", "starting_structure": "a calculated one, made by putting other elements into a structure from the Materials Project or the Crystallography Open Database and relaxing it with the learned potential PET-OMat"}, "values": {"electron_frohlich_coupling": 2.45, "electron_polaron_binding_meV": 196, "electron_polaron_mass_m_e": 1.7, "hole_frohlich_coupling": 3.21, "hole_polaron_binding_meV": 259, "hole_polaron_mass_m_e": 4.3, "mean_longitudinal_polar_phonon_meV": 79}, "ground_state": {"method": "r²SCAN", "program": "dft", "energy_above_hull_meV_per_atom": 31, "magnetic_order": "none"}, "notes_on_the_results": {"notes": ["ε∞ is 4.82 and ε₀ is 31.7, and 1/ε∞ − 1/ε₀, as a mean over directions, is 0.174. The longitudinal polar modes that screen most lie between 51 and 101 meV.", "Electrons, at Γ: the conductivity mass is 0.85, and α uses ⟨√m⟩² = 1.1. Summed over the polar modes, α is 2.45, and with a mean phonon of 77 meV the length √(ħ/2mω) is 6.7 Å. The polaron is bound by 196 meV, and its mass is 1.7. With the band's anisotropy, the coupling is taken to add to the polaron's mass as α = 3.23 would in a round band. By direction and band, the masses run from about 0.57 to 12 or more, so one mass stands for them only roughly.", "Holes, at the zone-boundary point k = (0.5, 0, 0): the conductivity mass is 1.4, and α uses ⟨√m⟩² = 1.9. Summed over the polar modes, α is 3.21, and with a mean phonon of 77 meV the length √(ħ/2mω) is 5.1 Å. The polaron is bound by 259 meV, and its mass is 4.3. With the band's anisotropy, the coupling is taken to add to the polaron's mass as α = 4.45 would in a round band. By direction and band, the masses run from about 0.85 to 28 or more, so one mass stands for them only roughly. So heavy a carrier, with so short a length, may really be a small polaron, which this model doesn't describe."]}, "run_times": {"this_property": ["r²SCAN DFPT Γ-point phonons, permittivity and Born charges with their ground state (10 atoms, 72 k-points, further k-points of its own for the field's response): 22 s on 16 vCPUs (AMD EPYC).", "r²SCAN single point with band energies, 2 runs (10 atoms, 72 k-points, bands at 56 k-points): 9 s each on 4 vCPUs (AMD EPYC).", "Together these used 7.1 vCPU-minutes."]}}